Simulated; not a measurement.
{"property": "capture of carriers at a defect's level", "host": "β-Ga₂O₃", "formula": "Ga2O3", "space_group": "C2/m", "defect": "In on a site of Ga next to Mg on a site of Ga", "symbol": "In_Ga–Mg_Ga", "level": "(0/-1)", "lies_on": "site 2 of Ga's 2 kinds (6 O at a mean 2.00 Å in the crystal) and site 2 of Ga's 2 kinds (6 O at a mean 2.00 Å in the crystal)", "series": ["Capture at the levels of In_Ga–Mg_Ga in β-Ga₂O₃", "Capture at the (0/-1) level of In_Ga in β-Ga₂O₃, alone and with a neighbouring defect", "Capture at the (0/-1) level of Mg_Ga in β-Ga₂O₃, alone and with a neighbouring defect"], "method": "Every value is calculated by DFT, and not measured, in our plane-wave PAW DFT code. Each is under its method's name: the screened hybrid HSE06; DD-r²SCAN, which is r²SCAN with a share of 1/ε∞ = 0.265 of unscreened exact exchange; the middle-range hybrid HISS; or plain r²SCAN, whose gap is too narrow. The cell has 170 sites, on r²SCAN's lattice, with one mean-value k-point and smooth cutoffs centred on 510 eV (HSE06 and HISS) and 540 eV (DD-r²SCAN and r²SCAN). Each charge's start came from a search of many sites, shapes and spins in r²SCAN and HSE06, on an earlier build. HSE06 relaxed those starts. To find two states that a downhill path joins, one charge's structure is then given the other charge and relaxed. Each method relaxed both states at those spins, and followed each along the line through the minima, with closed shells kept unpolarised. Lower electronic states were searched for at both minima's structures, and not at the other points. The points take a looser SCF tolerance than the default, which moved a test's energy by under 0.2 meV. Where the carrier leaves its orbital on the defect, the difference of the two curves is extended as a straight line. Levels have Kumagai and Oba's correction (Phys. Rev. B 89, 195205), and count from that method's own band edges. The ions beyond the cell are added, as a second vibration that a point charge displaces, to the relaxation energies, Huang–Rhys factors, light, barriers and cross-sections. Cross-sections follow Alkauskas, Yan and Van de Walle (Phys. Rev. B 90, 075202), on each method's anharmonic curves. All take HSE06's electron–phonon coupling with the bands within 26 meV of the edge, uncorrected for the cell's charge, and a point charge's Sommerfeld factor at HSE06's harmonic mean mass. That analysis is by our own code. There is no spin–orbit coupling, dispersion term, vibrational entropy or narrowing of the gap by vibrations.", "lab_check": {"result": "This kind missed most of the marks that were set before it was compared with measurements. Only its levels passed. The figures are HSE06's, mostly for Si, Ge and GaN, and no gate oxide or silicon nitride was checked.", "levels": "Passed in HSE06 and DD-r²SCAN, and missed in the other two. 55 of 57 were found, and missed by 0.13 eV on average (10% of the gap), and by up to 0.67. DD-r²SCAN's missed by 0.13, HISS's by 0.18 and r²SCAN's by 0.28. Differences within a host missed by 0.14 eV, which is 90% of their mean size, though those over 0.2 eV had the right sign in 93% of pairs. The only three in oxides (Ga₂O₃ and ZnO) were all about 0.4 eV too shallow (34 to 71% of their depth). HSE06's gaps of GaN and AlN are 8% too narrow, and the other hybrids' 5 to 16% too wide. Oxides' gaps may be further off.", "relaxation_energies": "Missed. 20 were too large by 0.17 eV on average (53% of the measured mean), as an offset and not a factor, and the other hybrids' were larger still. In GaN about 0.07 eV of that comes from how the measured ones are defined. Changes within a host were good to 28%, and those over 0.1 eV had the right sign in 96% of pairs. Ten phonon energies were 37% too low, largely as they leave out the ions beyond the cell.", "light": "Missed. All 16 energies were too low, by 0.45 eV on average (17%; DD-r²SCAN's missed by 12% and HISS's by 11%) and by up to 1.3 in ZnO, though changes over 0.2 eV within a host all had the right sign. Ten widths in GaN were within 11% on average, but their order was unreliable.", "cross_sections": "Missed badly. 30 of 44 got a value. The 16 that release under three times their relaxation energy were off by a median factor of 10, and by up to 10⁵. The other 14 were off by a median factor of about 6,000, and by up to 10¹⁰ or more, nearly all too low, as were all 7 at attractive centres.", "barriers": "Missed. The cross-sections' own had a value for only 11, which missed by 0.02 eV on average, or as much as their size. Of the 16 classical barriers on the curves, 8 were under 0.1 eV, and the rest were 0.12 to 2.3 eV. So a high barrier or a small cross-section here doesn't show that the real capture is slow."}, "known_error": "A random sample, of 69 levels of 25 defects, was repeated in HSE06 in a cell about twice as large, at one k-point. In gaps over 2 eV the levels moved by 0.3% of the gap on average, the relaxation energies by 1.5% of their mean and the barriers by 5% of theirs. In narrower gaps those were 1.3%, 7% and 27%, the last mostly in a few cases. Cross-sections typically moved under twofold, but at worst by over 10⁵ (in Ge). By the later, fuller set of those repeats, about one in nine distances between the minima, and one in seven Huang–Rhys factors, moved by 10% or more. Searching 26 crossings in all coordinates changed their barriers by about 20% of their mean, and lowered 5 by over 0.1 eV. In a small cell, VASP's HSE06 repeated 172 sums of the two relaxation energies to 0.3% of their mean in the wider gaps, and to 0.5% in the narrower. In one more it ended in another electronic state, and was 55% higher. A barrier that rests on an extended curve is rough. Searching 61 defects again, with three times the random moves, found a lower state at 7 of their 183 stable charges (4%).", "definitions": "Q is the mass-weighted distance along the straight line from the higher charge's minimum (x = 0) to the lower's (x = 1). A charge's relaxation energy is its energy at the other's structure above its own minimum. Its phonon energy is from the cell's curvature along Q about that minimum, and its Huang–Rhys factor counts the phonons in its relaxation. A barrier on the curves is the least classical energy at which the two states meet, with the carrier at its band's edge. Tunnelling or a crossing off the line can make a real activation energy far lower, and a repulsive centre's field adds to it. Marcus's is (released − λ)²/4λ, for the mean relaxation energy λ, where the two are within twofold. A capture is inverted if it releases more than the final charge's relaxation energy. Light's energies are vertical ones, between the level and that band's edge. They're given where they lie in the gap and both charges keep the carrier on the defect, and don't show that it glows. A width is at half height, for a Gaussian. It takes one vibration along the line for all those in the cell, and so is narrower than they would give wherever soft and stiff ones both take part. A cross-section is for direct capture by many phonons alone, into one final structure, and is the coefficient over √(3kT/m), with the density-of-states mass. It leaves out capture through excited or hydrogen-like states, other vibrations, Auger capture and light, so a real one can be far larger. The carrier is taken to be in its band, though many oxides trap holes by themselves. A host's atom between the sites, with an empty site beside it, has sometimes just swung aside by about 1 Å, with its bonds whole. A small v is a vacancy.", "notes_with_values_in_HSE06_unless_they_name_another_method": ["In this host HSE06 traps a hole with no defect, about 0.24 eV from its band's edge. So a defect binds one only by as much as its level is deeper than that.", "Some of these results are doubtful; see the notes after them."], "band_gap_eV": {"HSE06": 4.21, "DD-r²SCAN": 5.54, "HISS": 5.39, "r²SCAN": 3.02}, "level_above_valence_band_eV": {"HSE06": 0.81, "DD-r²SCAN": 1.6, "HISS": 1.43, "r²SCAN": 0.22}, "distance_between_the_minima_u½Å": {"HSE06": 2.62, "DD-r²SCAN": 2.75, "HISS": 2.83, "r²SCAN": 0.89}, "longest_move_of_an_atom_Å": {"HSE06": 0.2, "DD-r²SCAN": 0.21, "HISS": 0.21, "r²SCAN": 0.05}, "part_of_each_relaxation_energy_from_ions_beyond_the_cell_eV": 0.3, "states": [{"charge": 0, "net_spin_μB": 1, "structure_in_HSE06": "One In lies on a 6-fold site of Ga, with 6 O at 2.08 to 2.20 Å. One Mg lies on a 6-fold site of Ga, with 6 O at 1.97 to 2.16 Å. Those two atoms are 3.07 Å apart.", "relaxation_is_a_rough_one_from_an_extended_curve_in": "HSE06 and r²SCAN", "relaxation_energy_eV": {"HSE06": 0.9, "DD-r²SCAN": 1.21, "HISS": 1.36, "r²SCAN": 0.39}, "phonon_energy_meV": {"HSE06": 31, "DD-r²SCAN": 33, "HISS": 33, "r²SCAN": 30}, "Huang_Rhys_factor": {"HSE06": 23.0, "DD-r²SCAN": 32.0, "HISS": 36.0, "r²SCAN": 6.9}}, {"charge": -1, "net_spin_μB": 0, "structure_in_HSE06": "One In lies on a 6-fold site of Ga, with 6 O at 2.09 to 2.21 Å. One Mg lies on a 6-fold site of Ga, with 6 O at 1.99 to 2.17 Å. Those two atoms are 3.14 Å apart.", "relaxation_energy_eV": {"HSE06": 1.33, "DD-r²SCAN": 1.47, "HISS": 1.53, "r²SCAN": 0.45}, "phonon_energy_meV": {"HSE06": 38, "DD-r²SCAN": 39, "HISS": 39, "r²SCAN": 40}, "Huang_Rhys_factor": {"HSE06": 31.0, "DD-r²SCAN": 34.0, "HISS": 36.0, "r²SCAN": 7.5}}], "electron_capture": {"reaction": "In_Ga–Mg_Ga(0) + e⁻ → In_Ga–Mg_Ga(-1)", "centre": "neutral", "energy_released_eV": {"HSE06": 3.4, "DD-r²SCAN": 3.94, "HISS": 3.96, "r²SCAN": 2.8}, "barrier_rests_on_an_extended_curve_in": "r²SCAN", "Marcus's_barrier_eV": {"HSE06": 1.17, "DD-r²SCAN": 1.26, "HISS": 1.09, "r²SCAN": "over 2.5"}, "emitted_light_eV": {"HSE06": 2.08, "DD-r²SCAN": 2.47, "HISS": 2.42, "r²SCAN": 2.35}, "its_width_at_0_K_eV": {"HSE06": 0.58, "DD-r²SCAN": 0.6, "HISS": 0.6, "r²SCAN": 0.42}, "absorbed_light_that_frees_the_carrier_eV": {"DD-r²SCAN": 5.15, "HISS": 5.31}, "doubts_on_the_cross_section": "The coupling along the line is very weak, as it is where symmetry forbids it, so other vibrations, or a band just past the edge, may carry the capture.", "direct_multiphonon_cross_section_at_300_K_cm²": {"HSE06": "under 1e-24", "DD-r²SCAN": "under 1e-24", "HISS": "under 1e-24", "r²SCAN": "under 1e-24"}, "in_HSE06": {"coupling_eV_per_u½Å": 0.0008, "coupling_taken_at": "In_Ga–Mg_Ga(0)", "Sommerfeld_factor_at_300_K": 1.0}}, "hole_capture": {"reaction": "In_Ga–Mg_Ga(-1) + h⁺ → In_Ga–Mg_Ga(0)", "centre": "attractive", "energy_released_eV": {"HSE06": 0.81, "DD-r²SCAN": 1.6, "HISS": 1.43, "r²SCAN": 0.22}, "barrier_rests_on_an_extended_curve_in": "HSE06, DD-r²SCAN, HISS and r²SCAN", "barrier_on_the_curves_eV": {"HSE06": 0.0, "DD-r²SCAN": 0.02, "HISS": 0.0, "r²SCAN": 0.02}, "Marcus's_barrier_eV": {"HSE06": 0.02, "DD-r²SCAN": 0.01, "HISS": 0.0, "r²SCAN": 0.02}, "emitted_light_eV": {"DD-r²SCAN": 0.39, "HISS": 0.08}, "absorbed_light_that_frees_the_carrier_eV": {"HSE06": 2.13, "DD-r²SCAN": 3.07, "HISS": 2.97, "r²SCAN": 0.67}, "doubts_on_the_cross_section": "A value over 1.1e-14 cm² passes what s-wave scattering allows at 300 K, so it only shows that the capture is very fast.", "direct_multiphonon_cross_section_at_300_K_cm²": {"HSE06": 2.1e-12, "DD-r²SCAN": 1.2e-12, "HISS": 2.2e-12, "r²SCAN": 1.9e-13}, "its_range_among_the_hybrids_in_decades": 0.3, "in_HSE06": {"coupling_eV_per_u½Å": 0.048, "coupling_taken_at": "In_Ga–Mg_Ga(0)", "Sommerfeld_factor_at_300_K": 28.0, "coefficient_at_300_K_cm³_per_s": 1.2e-05, "cross_section_cm²": {"150 K": 4.6e-12, "450 K": 1.2e-12}, "its_activation_energy_near_300_K_eV": -0.03}}, "agreement_between_methods": {"the_level_lies": {"in the gap's lower half": "HSE06, DD-r²SCAN, HISS and r²SCAN"}, "the_lower_barrier_on_the_curves_is": {"the hole's": "HSE06, DD-r²SCAN, HISS and r²SCAN"}, "the_electron's_capture_is": {"inverted": "HSE06, DD-r²SCAN, HISS and r²SCAN"}, "the_hole's_capture_is": {"not inverted": "HSE06 and r²SCAN", "inverted": "DD-r²SCAN and HISS"}, "range_of_λ_among_the_hybrids_as_percent_of_its_mean": 25}, "atoms_in_HSE06": {"orbital_that_takes_the_carrier": "By Löwdin's projections at x = 0.5 and one k-point, which can make like atoms differ, it has 67% on O8 (mostly p) and 5% on O1 (mostly p), and 3% on the half of the atoms that is furthest from the defect.", "bonds_and_near_distances_that_change_most_Å_from_0_to_-1": ["Ga1–O8 2.089 → 1.891", "Ga1–O12 1.979 → 2.120", "Ga2–O8 1.912 → 1.795", "O8–Mg1 2.133 → 2.020", "O4–Mg1 2.061 → 2.151", "O11–Ga3 2.108 → 2.045"], "columns": "atom | place at x = 0, in Å from the defect's middle | move to x = 1, in Å | moments at x = 0 and 1, in μB | Bader charges likewise", "nearest_atoms": ["In1 | -0.89 -0.73 -1.02 | 0.01 0.00 -0.01 | 0.00 0.00 | 2.01 2.01", "Mg1 | 0.89 0.73 1.02 | -0.03 0.07 0.08 | 0.01 0.00 | 1.75 1.75", "O1 | 2.80 0.81 1.47 | 0.02 -0.02 -0.03 | 0.03 0.00 | -1.38 -1.39", "O2 | 0.46 -0.81 2.26 | -0.01 0.00 0.01 | 0.00 0.00 | -1.40 -1.40", "O3 | -1.07 0.92 0.42 | -0.02 -0.02 -0.04 | 0.01 0.00 | -1.39 -1.39", "O4 | 1.12 -0.82 -0.31 | 0.00 0.01 0.02 | 0.00 0.00 | -1.39 -1.38", "O5 | -2.93 -0.73 -1.40 | 0.00 -0.01 -0.01 | 0.00 0.00 | -1.34 -1.34", "O6 | -0.50 -2.40 -2.23 | -0.01 0.00 -0.01 | 0.00 0.00 | -1.33 -1.34", "O7 | -0.48 0.94 -2.24 | 0.01 0.00 -0.01 | 0.00 0.00 | -1.33 -1.34", "O8 | 0.57 2.38 2.33 | -0.10 0.01 -0.05 | 0.82 0.00 | -0.82 -1.40", "O9 | 1.01 2.40 -0.33 | -0.01 0.00 -0.02 | 0.00 0.00 | -1.38 -1.39", "O10 | -1.04 -2.37 0.43 | 0.00 0.00 0.00 | 0.00 0.00 | -1.34 -1.35", "Ga1 | 0.88 3.92 0.95 | -0.03 -0.10 0.14 | 0.01 0.00 | 2.05 2.05", "Ga2 | 1.02 2.31 4.19 | -0.05 0.01 -0.19 | 0.01 0.00 | 1.97 1.97", "O11 | -1.04 3.86 0.41 | -0.02 0.02 -0.03 | 0.01 0.00 | -1.35 -1.35", "O12 | 1.02 5.39 -0.37 | 0.00 -0.01 0.03 | 0.00 0.00 | -1.35 -1.35", "Ga3 | -0.90 5.38 -1.03 | 0.02 -0.02 0.03 | 0.00 0.00 | 2.05 2.05"]}, "curves_in_HSE06": {"columns": "x | Q in u½Å | the cell's energy in eV above its own minimum, of In_Ga–Mg_Ga(0) | of In_Ga–Mg_Ga(-1). Brackets mark a point that the curve leaves out, as one charge's electrons are changing their state there or before it, and a dash one that wasn't obtained.", "points": ["-1.81 | -4.74 | 2.605 | 6.806", "-1.33 | -3.48 | 1.400 | 4.877", "-0.87 | -2.28 | 0.600 | 3.282", "-0.43 | -1.13 | 0.147 | 2.012", "0.00 | 0.00 | 0.000 | 1.030", "0.25 | 0.66 | 0.048 | 0.597", "0.50 | 1.31 | 0.183 | 0.273", "0.75 | 1.97 | 0.363 | 0.071", "1.00 | 2.62 | (0.516) | 0.000", "1.36 | 3.56 | (0.752) | 0.154", "1.70 | 4.45 | – | 0.618", "2.03 | 5.32 | – | 1.419", "2.37 | 6.21 | – | 2.622"]}, "host_crystal": {"primitive_cell_Å": ["0.0000 3.0398 0.0000", "-1.3888 0.0000 5.6410", "6.1283 -1.5199 0.0022"], "supercell_matrix": [[-2, -2, -1], [-4, 1, 0], [1, -1, -2]], "nearest_image_Å": 12.6, "means_over_directions_in_r²SCAN": {"optical_permittivity": 3.78, "static_permittivity": 11.0, "mean_longitudinal_optical_phonon_meV": 80}, "masses_of_one_band_and_valley_in_HSE06": {"electron": {"density_of_states": 0.27, "harmonic_mean": 0.27}, "hole": {"density_of_states": 3.7, "harmonic_mean": 3.6}}}, "notes_on_the_results": {"notes_with_values_in_HSE06_unless_they_name_another_method": ["In DD-r²SCAN the carrier changes its orbital on the defect between the minima. The curves keep to one orbital, so barriers beyond that change are less sure."]}, "run_times": ["HSE06 relaxation and search for lower electronic states in our DFT code, 3 runs (170 atoms): 21 to 30 s each on one H100.", "HSE06 in our DFT code: both charges' relaxations, the points of both curves, and the searches for lower electronic states (170 atoms): 192 s on one H100.", "HSE06 relaxation of the perfect supercell, and band edges in the primitive cell, in our DFT code (170 atoms): 19 s on one H200.", "HSE06 electron–phonon couplings with the band edges in our DFT code (170 atoms): 151 s on one H100.", "DD-r²SCAN in our DFT code: both charges' relaxations, the points of both curves, and the searches for lower electronic states (170 atoms): 279 s on one H100.", "DD-r²SCAN relaxation of the perfect supercell, and band edges in the primitive cell, in our DFT code (170 atoms): 17 s on one H200.", "HISS in our DFT code: both charges' relaxations, the points of both curves, and the searches for lower electronic states (170 atoms): 264 s on one H100.", "HISS relaxation of the perfect supercell, and band edges in the primitive cell, in our DFT code (170 atoms): 51 s on one H200.", "r²SCAN in our DFT code: both charges' relaxations, the points of both curves, and the searches for lower electronic states (170 atoms): 1,007 s on 32 vCPUs (Intel Xeon 6975P-C).", "r²SCAN relaxation of the perfect supercell, and band edges in the primitive cell, in our DFT code (170 atoms): 20 s on 32 vCPUs (AMD EPYC)."]}